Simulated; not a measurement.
{"formula": "UB2O6", "space_group": "C2/c", "property": "band gap", "method": {"name": "HSE06, without phonons or spin–orbit coupling, but for the values that name the coupling", "program": "dft"}, "notes": ["The change that spin–orbit coupling makes to the gap is from HSE06 made self-consistent with it.", "Coordinates of k are in the reciprocal axes of the conventional cell."], "structure": {"cell": {"a": 12.511, "b": 4.169, "c": 10.215, "beta": 122.77}, "sites": [["U", "4e", 0, 0.2255, 0.25], ["B", "8f", 0.1998, 0.3682, 0.7511], ["O", "8f", 0.0913, 0.2307, 0.4565], ["O", "8f", 0.1046, 0.2586, 0.7608], ["O", "8f", 0.1994, 0.3021, 0.233]], "relaxed_in": "r²SCAN+rVV10", "starting_structure": "a measured one from the Crystallography Open Database"}, "values": {"band_gap_eV": 4.77, "gap_type": "direct", "valence_top_at": "Γ", "conduction_bottom_at": "Γ", "least_direct_gap_eV": 4.77, "band_gap_with_spin_orbit_eV": 4.41, "gap_type_with_spin_orbit": "indirect, but nearly direct", "least_direct_gap_with_spin_orbit_eV": 4.42}, "ground_state": {"method": "r²SCAN+rVV10", "program": "dft", "energy_above_hull_meV_per_atom": 0, "band_gap_eV": 2.77, "band_gap_with_spin_orbit_eV": 2.4, "magnetic_order": "none"}, "notes_on_the_results": {"notes": ["The conduction bands are as low at the zone-boundary point k = (1, 0, 0), to within 0.01 eV.", "A uranyl group also absorbs light from about 2.5 eV (Skrodzki et al., 2018, Sci. Rep. 8, 11629), by an excitation within the group, which a band gap leaves out."]}, "run_times": {"this_property": ["HSE06 single point with band energies, 2 runs (18 atoms): 44 s (24 k-points, bands at 1 k-point) and 1.7 min (54 k-points, bands at 5 k-points) on 16 vCPUs (AMD EPYC).", "HSE06+SOC single point with band energies (18 atoms, 24 k-points, bands at 1 k-point): 4.7 min on 16 vCPUs (AMD EPYC).", "Together these used 1.9 vCPU-hours."]}}